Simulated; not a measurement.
{"series": "the reactions of one O vacancy (at O53, a vacancy of O) in a stack of amorphous Al₂O₃ on bixbyite In₂O₃(001), by the reagent", "what_changes": "the reagent", "about": "These values are gathered from the members' own records, and the series may have further members that aren't given here. A pair of members is compared in the methods that have both. The methods disagree on it if two put it in opposite orders, each by more than any stated margin, and it's otherwise too close to tell if one is within that margin. Signs are counted likewise. A percentage is null where the mean size is within the margin. Agreement between methods doesn't show that they're right.", "quantities": [{"quantity": "the barrier from the start, in eV", "methods_and_checks": ["Plane-wave PAW DFT, with waves that fade out about a cutoff of 510 eV and end at 561, the one k-point (¼, ¼, ¼) and 0.01 eV of Gaussian smearing. A learned potential proposed each route, and r²SCAN and HSE06 each relaxed its ends and its elastic band, unless a member's note says otherwise. The other hybrids are single points on HSE06's path, and the other functionals on r²SCAN's. Each member has its own lowest route, so the partner atoms can differ, as well as what the series changes. A route has a start and an end. Each is this route's own local minimum, with the reactants or the products side by side, and their lowest form can lie well under it. Against 10 measured activation energies of H₂'s reaction with dangling bonds and of the H's loss, with zero-point terms, HSE06 was 0.35 eV off on average (16% of their size). That missed our marks, but beat predicting no change between like cases. The others' mean misses were: HISS 0.36 eV (17%), r²SCAN 0.39 eV (18%). At the Si and Ge of a channel, its barriers counted from H₂ in the gas were on average 0.33 eV too low (21%), and its energies to free an H atom 0.48 eV too high (18%). Some of the measured barriers count from H₂ dissolved in the oxide, which could move that first error by 0.1 eV (6%) either way. Those are all in Si, SiGe, SiC or SiO₂, and no other material's, passivant's or step's energy was checked. On amorphous Al₂O₃ on bixbyite In₂O₃(001): The disorder of so small a cell leaves a built-in field of about 0.5 V/nm in the film, in HSE06, which shifts its levels with depth."], "members": [{"member": "H that leaves", "note": "The step is H in the O vacancy → the vacancy + H on a nearby anion, in a cell of charge +1.", "HSE06": 1.67, "HISS": 1.95, "r²SCAN": 1.64}, {"member": "a proton that strips its H", "note": "The step is H in the O vacancy + H on a nearby anion → the vacancy + H₂, in a cell of charge +2. In HSE06 and r²SCAN an atom over 5 Å away moves by over 0.4 Å between the ends, so the energies may include a change in the stack itself. In r²SCAN the program warned that an end may lie above its minimum, which would make the barrier from it too low. The two paths differ in whether In3–O212 changes, so some of the functionals' spread may come from that.", "HSE06": 0.8, "HISS": 0.84, "r²SCAN": 0.63}], "agreement": {"margin": 0.05, "all methods": {"on_each_member's_sign": {"agree": 2, "disagree": 0}, "on_each_pair's_order": {"agree": 1, "disagree": 0}}, "HISS against HSE06": {"on_each_member's_sign": {"agree": 2, "disagree": 0}, "on_each_pair's_order": {"agree": 1, "disagree": 0}, "mean_difference": 0.16, "mean_absolute_difference_as_percent_of_the_mean_size": 13.0, "mean_absolute_difference_in_changes_between_members_as_percent_of_their_mean_size": 27.6}, "r²SCAN against HSE06": {"on_each_member's_sign": {"agree": 2, "disagree": 0}, "on_each_pair's_order": {"agree": 1, "disagree": 0}, "mean_difference": -0.1, "mean_absolute_difference_as_percent_of_the_mean_size": 8.1, "mean_absolute_difference_in_changes_between_members_as_percent_of_their_mean_size": 16.1}}}, {"quantity": "the reverse barrier, in eV", "methods_and_checks": [{"for": ["H that leaves", "a proton that strips its H"], "about": "Plane-wave PAW DFT, with waves that fade out about a cutoff of 510 eV and end at 561, the one k-point (¼, ¼, ¼) and 0.01 eV of Gaussian smearing. A learned potential proposed each route, and r²SCAN and HSE06 each relaxed its ends and its elastic band, unless a member's note says otherwise. The other hybrids are single points on HSE06's path, and the other functionals on r²SCAN's. Each member has its own lowest route, so the partner atoms can differ, as well as what the series changes. A route has a start and an end. Each is this route's own local minimum, with the reactants or the products side by side, and their lowest form can lie well under it. Against 10 measured activation energies of H₂'s reaction with dangling bonds and of the H's loss, with zero-point terms, HSE06 was 0.35 eV off on average (16% of their size). That missed our marks, but beat predicting no change between like cases. The others' mean misses were: HISS 0.36 eV (17%), r²SCAN 0.39 eV (18%). At the Si and Ge of a channel, its barriers counted from H₂ in the gas were on average 0.33 eV too low (21%), and its energies to free an H atom 0.48 eV too high (18%). Some of the measured barriers count from H₂ dissolved in the oxide, which could move that first error by 0.1 eV (6%) either way. Those are all in Si, SiGe, SiC or SiO₂, and no other material's, passivant's or step's energy was checked. On amorphous Al₂O₃ on bixbyite In₂O₃(001): The disorder of so small a cell leaves a built-in field of about 0.5 V/nm in the film, in HSE06, which shifts its levels with depth."}, {"for": ["H₂"], "about": "Plane-wave PAW DFT, with waves that fade out about a cutoff of 510 eV and end at 561, the one k-point (¼, ¼, ¼) and 0.01 eV of Gaussian smearing. A learned potential proposed each route, and r²SCAN and HSE06 each relaxed its ends and its elastic band, unless a member's note says otherwise. The other hybrids are single points on HSE06's path, and the other functionals on r²SCAN's. Each member has its own lowest route, so the partner atoms can differ, as well as what the series changes. A route has a start and an end. Each is this route's own local minimum, with the reactants or the products side by side, and their lowest form can lie well under it. A site alone was relaxed once from the clean stack's structure, with no search for lower forms. Against 10 measured activation energies of H₂'s reaction with dangling bonds and of the H's loss, with zero-point terms, HSE06 was 0.35 eV off on average (16% of their size). That missed our marks, but beat predicting no change between like cases. The others' mean misses were: HISS 0.36 eV (17%), r²SCAN 0.39 eV (18%). At the Si and Ge of a channel, its barriers counted from H₂ in the gas were on average 0.33 eV too low (21%), and its energies to free an H atom 0.48 eV too high (18%). Some of the measured barriers count from H₂ dissolved in the oxide, which could move that first error by 0.1 eV (6%) either way. Those are all in Si, SiGe, SiC or SiO₂, and no other material's, passivant's or step's energy was checked. On amorphous Al₂O₃ on bixbyite In₂O₃(001): The disorder of so small a cell leaves a built-in field of about 0.5 V/nm in the film, in HSE06, which shifts its levels with depth."}], "members": [{"member": "H that leaves", "note": "The step is H in the O vacancy → the vacancy + H on a nearby anion, in a cell of charge +1.", "HSE06": 0.8, "HISS": 0.8, "r²SCAN": 0.7}, {"member": "H₂", "note": "The step is the O vacancy + H₂ → 2 H on its cations. In HSE06 and r²SCAN the program warned that an end may lie above its minimum, which would make the barrier from it too low. In HSE06 and r²SCAN an atom over 5 Å away moves by over 0.4 Å between the ends, so the energies may include a change in the stack itself. In HSE06 the path dips at least 0.09 eV under its start on that side of the top, so the barrier from that dip is higher.", "HSE06": 1.43, "HISS": 1.7, "r²SCAN": 1.36, "r²SCAN+rVV10": 1.34, "RPBE": 1.14}, {"member": "a proton that strips its H", "note": "The step is H in the O vacancy + H on a nearby anion → the vacancy + H₂, in a cell of charge +2. In HSE06 and r²SCAN an atom over 5 Å away moves by over 0.4 Å between the ends, so the energies may include a change in the stack itself. In r²SCAN the program warned that an end may lie above its minimum, which would make the barrier from it too low. The two paths differ in whether In3–O212 changes, so some of the functionals' spread may come from that.", "HSE06": 0.07, "HISS": 0.12, "r²SCAN": 0.06}], "agreement": {"margin": 0.05, "all methods": {"on_each_member's_sign": {"agree": 3, "disagree": 0}, "on_each_pair's_order": {"agree": 3, "disagree": 0}}, "HISS against HSE06": {"on_each_member's_sign": {"agree": 3, "disagree": 0}, "on_each_pair's_order": {"agree": 3, "disagree": 0}, "mean_difference": 0.107, "mean_absolute_difference_as_percent_of_the_mean_size": 13.9, "mean_absolute_difference_in_changes_between_members_as_percent_of_their_mean_size": 19.9}, "r²SCAN against HSE06": {"on_each_member's_sign": {"agree": 3, "disagree": 0}, "on_each_pair's_order": {"agree": 3, "disagree": 0}, "mean_difference": -0.06, "mean_absolute_difference_as_percent_of_the_mean_size": 7.8, "mean_absolute_difference_in_changes_between_members_as_percent_of_their_mean_size": 6.6}}}, {"quantity": "the reaction energy, in eV", "methods_and_checks": ["Plane-wave PAW DFT, with waves that fade out about a cutoff of 510 eV and end at 561, the one k-point (¼, ¼, ¼) and 0.01 eV of Gaussian smearing. A learned potential proposed each route, and r²SCAN and HSE06 each relaxed its ends and its elastic band, unless a member's note says otherwise. The other hybrids are single points on HSE06's path, and the other functionals on r²SCAN's. Each member has its own lowest route, so the partner atoms can differ, as well as what the series changes. A route has a start and an end. Each is this route's own local minimum, with the reactants or the products side by side, and their lowest form can lie well under it. Against 10 measured activation energies of H₂'s reaction with dangling bonds and of the H's loss, with zero-point terms, HSE06 was 0.35 eV off on average (16% of their size). That missed our marks, but beat predicting no change between like cases. The others' mean misses were: HISS 0.36 eV (17%), r²SCAN 0.39 eV (18%). At the Si and Ge of a channel, its barriers counted from H₂ in the gas were on average 0.33 eV too low (21%), and its energies to free an H atom 0.48 eV too high (18%). Some of the measured barriers count from H₂ dissolved in the oxide, which could move that first error by 0.1 eV (6%) either way. Those are all in Si, SiGe, SiC or SiO₂, and no other material's, passivant's or step's energy was checked. On amorphous Al₂O₃ on bixbyite In₂O₃(001): The disorder of so small a cell leaves a built-in field of about 0.5 V/nm in the film, in HSE06, which shifts its levels with depth."], "members": [{"member": "H that leaves", "note": "The step is H in the O vacancy → the vacancy + H on a nearby anion, in a cell of charge +1.", "HSE06": 0.87, "HISS": 1.15, "r²SCAN": 0.94}, {"member": "a proton that strips its H", "note": "The step is H in the O vacancy + H on a nearby anion → the vacancy + H₂, in a cell of charge +2. In HSE06 and r²SCAN an atom over 5 Å away moves by over 0.4 Å between the ends, so the energies may include a change in the stack itself. In r²SCAN the program warned that an end may lie above its minimum, which would make the barrier from it too low. The two paths differ in whether In3–O212 changes, so some of the functionals' spread may come from that.", "HSE06": 0.73, "HISS": 0.72, "r²SCAN": 0.57}], "agreement": {"margin": 0.05, "all methods": {"on_each_member's_sign": {"agree": 2, "disagree": 0}, "on_each_pair's_order": {"agree": 1, "disagree": 0}}, "HISS against HSE06": {"on_each_member's_sign": {"agree": 2, "disagree": 0}, "on_each_pair's_order": {"agree": 1, "disagree": 0}, "mean_difference": 0.135, "mean_absolute_difference_as_percent_of_the_mean_size": 18.1, "mean_absolute_difference_in_changes_between_members_as_percent_of_their_mean_size": 207.1}, "r²SCAN against HSE06": {"on_each_member's_sign": {"agree": 2, "disagree": 0}, "on_each_pair's_order": {"agree": 1, "disagree": 0}, "mean_difference": -0.045, "mean_absolute_difference_as_percent_of_the_mean_size": 14.4, "mean_absolute_difference_in_changes_between_members_as_percent_of_their_mean_size": 164.3}}}]}